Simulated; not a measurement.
{"formula": "CrF3", "space_group": "Pnma", "property": "magnetic ground state among collinear orders", "method": {"name": "r²SCAN+U (U = 1 eV on Cr)", "program": "dft", "known_error": "On oxides and halides with a U in our tests, it told rightly whether a magnet has a net moment or is an antiferromagnet in 158 of 184, missed measured ordered moments by 0.3 μB on average, and gave an order to 10 of 11 that really have none. Its competing phases and elements may have used any of our builds. Put on one zero, their energies agreed within 0.13 meV per atom in nine of ten, but about one magnetic run in fifty ended in another state."}, "notes": ["The moments are spins alone, and a site's is that within a sphere whose radius is about 0.4 of its atom's shortest bond.", "In our tests on five chlorides and bromides, the gap in r²SCAN with a U was up to 1.5 eV too narrow. We have tested no fluoride, whose gap may be several eV too narrow."], "caution": "Some of these results are doubtful; see the notes after them.", "values": {"magnetic_order": "antiferromagnetic", "kind_of_order_is_decided_in_this_method": true, "net_moment_μB_per_formula_unit": 0.0, "site_moments_μB": {"Cr": [2.39, -2.39]}, "list_of_orders": [{"order": "the ground state's order (spins opposed in all of the Cr–Cr pairs at 3.63 Å, none at 4.99 Å and none at 5.14 Å)", "energy_meV_per_magnetic_atom": -10.3}, {"order": "spins opposed in 5/6 of the Cr–Cr pairs at 3.63 Å, none at 4.99 Å and half at 5.14 Å", "energy_meV_per_magnetic_atom": -8.7}, {"order": "spins opposed in 2/3 of the Cr–Cr pairs at 3.63 Å, none at 4.99 Å and all at 5.14 Å", "energy_meV_per_magnetic_atom": -7.4}, {"order": "spins opposed in 2/3 of the Cr–Cr pairs at 3.63 Å, all at 4.99 Å and half at 5.14 Å", "energy_meV_per_magnetic_atom": -6.3}, {"order": "parallel spins", "energy_meV_per_magnetic_atom": 0}]}, "structure": {"cell": {"a": 5.26, "b": 7.278, "c": 4.994}, "sites": [["Cr", "4a", 0, 0, 0], ["F", "4c", 0.0267, 0.25, 0.1164], ["F", "8d", 0.1935, 0.0574, 0.6871]], "relaxed_in": "r²SCAN+U (U = 1 eV on Cr)", "starting_structure": "a calculated one from the Alexandria database"}, "ground_state": {"method": "r²SCAN+U", "program": "dft", "energy_above_hull_meV_per_atom": 5}, "notes_on_the_results": {"notes": ["By their coarse meshes of k-points, the list's energies can be several meV off.", "The crystal lies 5 meV per atom above another structure of this formula, a measured one (COD 2102652) in space group R-3c.", "Spins are opposed in all of the Cr–Cr pairs at 3.63 Å and in none at 4.99 Å. The spins form alternating (110) layers, 2.1 Å apart. The pairs that F bridges at over 140° are Cr–F–Cr at 3.63 Å (143 to 144°), all opposed.", "This is the lowest state found from 18 collinear starts. The list's distances and energies, per Cr, are from rougher runs with fewer k-points, on the structure relaxed from parallel spins. With the full k-points, and relaxed only where that promised a gain, this state lies 10.3 meV per Cr below parallel spins. Relaxing this order promised next to no gain, so its structure is the one to which the parallel start relaxed. The list leaves out further states, from −6.1 up."]}}